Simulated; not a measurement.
{"formula": "NaBa2AgO4", "space_group": "P4/mmm", "property": "spin–orbit splittings at the band edges", "method": {"name": "r²SCAN with spin–orbit coupling", "program": "dft", "known_error": "In our tests on 11 semiconductors with no atom heavier than tellurium, r²SCAN's split-off energies were typically 5% under the measured ones (in Carrier and Wei, arXiv:cond-mat/0403409), while its gaps are usually too narrow, and its spin splittings have had only one test against measurement (Sakano et al., arXiv:1205.3005)."}, "notes": ["The bands, and so the gap, were made self-consistent with spin–orbit coupling, with no atom moved.", "The crystal has an inversion, which with time reversal keeps every level twofold, so no band's spins are split.", "The remaining notes are on the crystal's structure and ground state.", "In our tests on oxides and fluorides of Cu or Ag that is beyond divalent, the gap in r²SCAN was typically 45 to 65% narrower than HSE06's, which may itself be too wide."], "values": {"r²SCAN_gap_without_the_coupling_eV": 1.19, "r²SCAN_gap_with_the_coupling_eV": 1.18, "valence_top_at": "M", "conduction_bottom_at": "M", "valence_spin_splitting_meV": 0, "valence_spin_splitting_coefficient_α_eV_Å": 0, "conduction_spin_splitting_meV": 0, "conduction_spin_splitting_coefficient_α_eV_Å": 0}, "structure": {"cell": {"a": 6.058, "c": 3.649}, "sites": [["Na", "1a", 0, 0, 0], ["Ag", "1c", 0.5, 0.5, 0], ["Ba", "2e", 0, 0.5, 0.5], ["O", "4j", 0.2639, 0.2639, 0]], "relaxed_in": "r²SCAN", "starting_structure": "a calculated one, made by putting other elements into a structure from the Materials Project or the Crystallography Open Database and relaxing it with the learned potential PET-OMat"}, "ground_state": {"method": "r²SCAN", "program": "dft", "energy_above_hull_meV_per_atom": 0, "magnetic_order": "none"}, "notes_on_the_results": {"notes": ["Without the coupling, neither edge is a threefold level that lies clear of the other bands, so no split-off energy is given."]}, "run_times": {"this_property": ["r²SCAN+SOC single point with band energies (8 atoms, 72 k-points, with a search for the band edges over many further k-points): 4 s on 16 vCPUs (AMD EPYC)."]}}